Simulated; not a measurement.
{"formula": "Ce2Re2Si2C", "space_group": "C2/m", "property": "electric field gradients and quadrupole couplings", "method": {"name": "r²SCAN", "program": "dft", "known_error": "In our tests on 74 crystals, none a known magnet or with a U, 83 quadrupole couplings lay typically 10% from the measured ones, but small ones can be far off, and in four salts with nearly degenerate d orbitals Fe's Mössbauer splittings were mostly 1.6 to 3 times too large."}, "notes": ["The gradients are for atoms at rest. Vzz is the tensor's principal value of largest size. A coupling is the size of eQVzz/h, for the isotope's tabulated quadrupole moment Q (Stone, IAEA, INDC(NDS)-0833, 2021). The gradients are calculated with harder PAW data than usual, which can change the gradients at elements other than Re by about a tenth.", "Spin–orbit coupling is left out, which can move the gradients at and beside Ce and Re. In our tests it moved some heavy elements' by next to nothing, and Bi's in Bi₂Se₃ by over half.", "The gradients are those of the magnetic state, whose order, uneven filling of the orbitals or slight distortion can give a site a gradient or an asymmetry that the structure's symmetry forbids. Where it makes a site's atoms differ, the largest is given. An NQR line leaves out the hyperfine field of that order, which would split it.", "The remaining notes are on the crystal's structure and ground state.", "r²SCAN leaves the 4f electron of trivalent Ce at the Fermi level, which can make an insulator a metal. A partly filled 4f shell has several states in r²SCAN, and a calculation can end in one that is up to 0.1 eV per atom above the lowest.", "r²SCAN can give a metal moments that are too large, or that the real one lacks, and can choose the wrong order."], "caution": "Some of these results are doubtful; see the notes after them.", "structure": {"cell": {"a": 11.119, "b": 4.128, "c": 7.14, "beta": 128.87}, "sites": [["Ce", "4i", 0.4301, 0, 0.7], ["Re", "4i", 0.2052, 0, 0.0913], ["Si", "4i", 0.1508, 0, 0.7025], ["C", "2a", 0, 0, 0]], "relaxed_in": "r²SCAN", "starting_structure": "a calculated one from the Materials Project"}, "values": {"sites": {"Ce": {"Vzz_1e21_V_per_m2": null}, "Re": {"Vzz_1e21_V_per_m2": -9.65, "asymmetry": 0.23, "Vzz_axis": "towards a neighbouring C", "isotope": "187Re", "quadrupole_coupling_size_MHz": 452, "highest_NQR_line_MHz": 134}, "Si": {"Vzz_1e21_V_per_m2": 3.65, "asymmetry": 0.4}, "C": {"Vzz_1e21_V_per_m2": -3.64, "asymmetry": 0.39}}}, "ground_state": {"method": "r²SCAN", "program": "dft", "energy_above_hull_meV_per_atom": 0, "magnetic_order": "antiferromagnetic", "kind_of_order_is_decided_in_this_method": false}, "notes_on_the_results": {"notes": ["In 10²¹ V/m², Vzz comes out as −3.56 (asymmetry 0.37) at Ce. That isn't given as a value, since the f shell may be partly filled, and this calculation can't be relied on for which of its orbitals are filled.", "By Löwdin's projections, Re's d orbitals hold 6.02 electrons, and dxy + dx²−y² − (dxz + dyz)/2 − dz² is +0.26, with z along the axis of Vzz. These counts move charge from anions to cations, so they compare only between sites with like neighbours, and to about 0.03 electron. A positive imbalance makes Vzz more positive, but uneven p orbitals, which aren't counted, often outweigh it.", "At Si and C, a coarser mesh of k-points may change the gradient by up to a quarter, or by 0.04 × 10²¹ V/m² where it is small.", "The remaining notes are on the crystal's structure and ground state.", "The magnetic order is undecided, since the lowest states are too close to rank with confidence."]}, "run_times": {"this_property": ["r²SCAN single point with electric field gradients, 2 runs (14 atoms, spin-polarised, 800 eV cutoff): 5.7 min (864 k-points) and 6.2 min (384 k-points) on 16 vCPUs.", "r²SCAN single point (14 atoms, 384 k-points, spin-polarised): 5.0 min on 16 vCPUs (Intel Xeon).", "Together these used 4.5 vCPU-hours."]}}